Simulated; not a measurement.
{"series": "The Σ11 (332)[1-10] symmetric tilt boundary in rock salt crystals", "what_changes": "the crystal", "about": "These values are gathered from the members' own records, and the series may have further members that aren't given here. A pair of members is compared in the methods that have both. The methods disagree on it if two put it in opposite orders, each by more than any stated margin, and it's otherwise too close to tell if one is within that margin. Signs are counted likewise. A percentage is null where the mean size is within the margin. Agreement between methods doesn't show that they're right.", "quantities": [{"quantity": "the boundary's energy, in J/m²", "methods_and_checks": [{"for": ["HfN", "TaC", "TiC", "ZrN"], "about": "DFT at 0 K in the DFT code, on the lowest form that a search with potentials found, but for any that was set aside. r²SCAN relaxed it, and PBEsol and RPBE are single points, scaled to their own bulk volumes. The boundary has the crystal's own composition. The parted faces keep the boundary's repeat, or a small multiple of it, with no larger reconstruction, and may keep part of the boundary. A larger repeat or a further search may find a weaker cut. Our energies of conducting compounds' boundaries have no lab check, as we found no usable measurement."}, {"for": ["MgO"], "about": "DFT at 0 K in the DFT code, on the lowest form that a search with potentials found, but for any that was set aside. r²SCAN relaxed it, and HSE06 and PBEsol are single points, scaled to their own bulk volumes. The boundary has the crystal's own composition. The parted faces keep the boundary's repeat, or a small multiple of it, with no larger reconstruction, and may keep part of the boundary. A larger repeat or a further search may find a weaker cut. Too few measurements could be compared to pass or fail our energies of oxides' boundaries. The mean error of r²SCAN was 0.83 J/m² for 2 loosely measured polycrystals, MgO and Al₂O₃ (45% of their size). Two or three ordered boundaries stood for each."}, {"for": ["TiN"], "about": "DFT at 0 K in the DFT code, on the lowest form that a search with potentials found, but for any that was set aside. r²SCAN relaxed it, and PBEsol and RPBE are single points, scaled to their own bulk volumes. The boundary has the crystal's own composition. The parted faces keep the boundary's repeat, with no larger reconstruction, and may keep part of the boundary. A larger repeat or a further search may find a weaker cut. Our energies of conducting compounds' boundaries have no lab check, as we found no usable measurement."}], "members": [{"member": "HfN", "note": "The grains are distorted even in their middles (an atom's neighbours lie up to 0.17 Å from their places), so the two boundaries interact. ", "r²SCAN": 1.538, "PBEsol": 1.958, "RPBE": 1.414}, {"member": "MgO", "r²SCAN": 2.304, "HSE06": 2.25, "PBEsol": 2.158}, {"member": "TaC", "note": "Few or none of the search's random starts led straight to this form, so a lower one may well exist.", "r²SCAN": 2.079, "PBEsol": 2.02, "RPBE": 1.899}, {"member": "TiC", "r²SCAN": 2.428, "PBEsol": 2.306, "RPBE": 2.032}, {"member": "TiN", "r²SCAN": 2.305, "PBEsol": 2.376, "RPBE": 1.964}, {"member": "ZrN", "note": "Few or none of the search's random starts led straight to this form, so a lower one may well exist.", "r²SCAN": 1.956, "PBEsol": 2.226, "RPBE": 1.805}], "agreement": {"margin": 0.02, "all methods": {"on_each_member's_sign": {"agree": 6, "disagree": 0}, "on_each_pair's_order": {"agree": 11, "disagree": 3, "too_close_to_tell": 1}}, "PBEsol against r²SCAN": {"on_each_member's_sign": {"agree": 6, "disagree": 0}, "on_each_pair's_order": {"agree": 11, "disagree": 3, "too_close_to_tell": 1}, "mean_difference": 0.0723, "mean_absolute_difference_as_percent_of_the_mean_size": 8.6, "mean_absolute_difference_in_changes_between_members_as_percent_of_their_mean_size": 72.3}, "RPBE against r²SCAN": {"on_each_member's_sign": {"agree": 5, "disagree": 0}, "on_each_pair's_order": {"agree": 10, "disagree": 0}, "mean_difference": -0.238, "mean_absolute_difference_as_percent_of_the_mean_size": 11.6, "mean_absolute_difference_in_changes_between_members_as_percent_of_their_mean_size": 34.5}}}, {"quantity": "the work of separation, in J/m²", "methods_and_checks": [{"for": ["HfN", "TaC", "TiC", "ZrN"], "about": "DFT at 0 K in the DFT code, on the lowest form that a search with potentials found, but for any that was set aside. r²SCAN relaxed it, and PBEsol and RPBE are single points, scaled to their own bulk volumes. The boundary has the crystal's own composition. The parted faces keep the boundary's repeat, or a small multiple of it, with no larger reconstruction, and may keep part of the boundary. A larger repeat or a further search may find a weaker cut. Our energies of conducting compounds' boundaries have no lab check, as we found no usable measurement."}, {"for": ["MgO"], "about": "DFT at 0 K in the DFT code, on the lowest form that a search with potentials found, but for any that was set aside. r²SCAN relaxed it, and HSE06 and PBEsol are single points, scaled to their own bulk volumes. The boundary has the crystal's own composition. The parted faces keep the boundary's repeat, or a small multiple of it, with no larger reconstruction, and may keep part of the boundary. A larger repeat or a further search may find a weaker cut. Too few measurements could be compared to pass or fail our energies of oxides' boundaries. The mean error of r²SCAN was 0.83 J/m² for 2 loosely measured polycrystals, MgO and Al₂O₃ (45% of their size). Two or three ordered boundaries stood for each."}, {"for": ["TiN"], "about": "DFT at 0 K in the DFT code, on the lowest form that a search with potentials found, but for any that was set aside. r²SCAN relaxed it, and PBEsol and RPBE are single points, scaled to their own bulk volumes. The boundary has the crystal's own composition. The parted faces keep the boundary's repeat, with no larger reconstruction, and may keep part of the boundary. A larger repeat or a further search may find a weaker cut. Our energies of conducting compounds' boundaries have no lab check, as we found no usable measurement."}], "members": [{"member": "HfN", "note": "The grains are distorted even in their middles (an atom's neighbours lie up to 0.17 Å from their places), so the two boundaries interact. ", "r²SCAN": 3.51, "PBEsol": 3.66, "RPBE": 2.67}, {"member": "MgO", "r²SCAN": 2.47, "HSE06": 2.22, "PBEsol": 2.32}, {"member": "TaC", "note": "Few or none of the search's random starts led straight to this form, so a lower one may well exist.", "r²SCAN": 4.47, "PBEsol": 4.95, "RPBE": 3.69}, {"member": "TiC", "r²SCAN": 4.44, "PBEsol": 4.75, "RPBE": 3.63}, {"member": "TiN", "r²SCAN": 3.48, "PBEsol": 3.74, "RPBE": 2.62}, {"member": "ZrN", "note": "Few or none of the search's random starts led straight to this form, so a lower one may well exist.", "r²SCAN": 3.29, "PBEsol": 3.48, "RPBE": 2.52}], "agreement": {"margin": 0.04, "all methods": {"on_each_member's_sign": {"agree": 6, "disagree": 0}, "on_each_pair's_order": {"agree": 13, "disagree": 1, "too_close_to_tell": 1}}, "PBEsol against r²SCAN": {"on_each_member's_sign": {"agree": 6, "disagree": 0}, "on_each_pair's_order": {"agree": 13, "disagree": 0, "too_close_to_tell": 2}, "mean_difference": 0.207, "mean_absolute_difference_as_percent_of_the_mean_size": 7.1, "mean_absolute_difference_in_changes_between_members_as_percent_of_their_mean_size": 27.4}, "RPBE against r²SCAN": {"on_each_member's_sign": {"agree": 5, "disagree": 0}, "on_each_pair's_order": {"agree": 8, "disagree": 0, "too_close_to_tell": 2}, "mean_difference": -0.812, "mean_absolute_difference_as_percent_of_the_mean_size": 21.2, "mean_absolute_difference_in_changes_between_members_as_percent_of_their_mean_size": 7.2}}}, {"quantity": "the excess volume, in Å³/Å²", "methods_and_checks": [{"for": ["HfN", "TaC", "TiC", "ZrN"], "about": "DFT at 0 K in the DFT code, on the lowest form that a search with potentials found, but for any that was set aside. r²SCAN relaxed it, and PBEsol and RPBE are single points, scaled to their own bulk volumes. The boundary has the crystal's own composition. The parted faces keep the boundary's repeat, or a small multiple of it, with no larger reconstruction, and may keep part of the boundary. A larger repeat or a further search may find a weaker cut. Our energies of conducting compounds' boundaries have no lab check, as we found no usable measurement."}, {"for": ["MgO"], "about": "DFT at 0 K in the DFT code, on the lowest form that a search with potentials found, but for any that was set aside. r²SCAN relaxed it, and HSE06 and PBEsol are single points, scaled to their own bulk volumes. The boundary has the crystal's own composition. The parted faces keep the boundary's repeat, or a small multiple of it, with no larger reconstruction, and may keep part of the boundary. A larger repeat or a further search may find a weaker cut. Too few measurements could be compared to pass or fail our energies of oxides' boundaries. The mean error of r²SCAN was 0.83 J/m² for 2 loosely measured polycrystals, MgO and Al₂O₃ (45% of their size). Two or three ordered boundaries stood for each."}, {"for": ["TiN"], "about": "DFT at 0 K in the DFT code, on the lowest form that a search with potentials found, but for any that was set aside. r²SCAN relaxed it, and PBEsol and RPBE are single points, scaled to their own bulk volumes. The boundary has the crystal's own composition. The parted faces keep the boundary's repeat, with no larger reconstruction, and may keep part of the boundary. A larger repeat or a further search may find a weaker cut. Our energies of conducting compounds' boundaries have no lab check, as we found no usable measurement."}], "members": [{"member": "HfN", "note": "The grains are distorted even in their middles (an atom's neighbours lie up to 0.17 Å from their places), so the two boundaries interact. ", "r²SCAN": 0.57}, {"member": "MgO", "r²SCAN": 0.47}, {"member": "TaC", "note": "Few or none of the search's random starts led straight to this form, so a lower one may well exist.", "r²SCAN": 0.17}, {"member": "TiC", "r²SCAN": 0.24}, {"member": "TiN", "r²SCAN": 0.46}, {"member": "ZrN", "note": "Few or none of the search's random starts led straight to this form, so a lower one may well exist.", "r²SCAN": 0.56}]}]}